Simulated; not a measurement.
{"formula": "CaLaZn3", "space_group": "Cmcm", "property": "optical response and colour of a metal", "method": {"name": "r²SCAN", "program": "dft", "known_error": "In our tests on 21 metals, its reflectance near 633 nm missed the measured one by 4 percentage points in the median, but by 19 to 28 in copper, TiN and AuAl₂, and in an earlier test by 38 in VN."}, "notes": ["The spectrum is that of independent particles, without local fields or spin–orbit coupling. The free electrons' damping isn't calculated, but taken as 0.1 eV. The transitions between bands are smeared by 0.1 eV, and their lifetimes, which would smooth peaks and dips, are left out.", "A reflectance is a flat surface's at normal incidence, and the colour is that of its mirror reflection in daylight. They and ε are means over polarisations. The film is free-standing and has that mean ε, and the sunlight is AM1.5G. The sphere is far smaller than the wavelength, and a value for a range is a mean over photon energy.", "r²SCAN misplaces the f levels of La, so the transitions from or to them are unreliable.", "The lowest plasmon is taken as the first energy at which ε₁ rises through zero with an ε₂ under 2, or under 5 if that zero is sharp. The strongest peak of energy loss can lie far higher. Over 8 eV ε₁ often grazes zero, so the plasmon can be many eV wide, and another zero could have counted. Its energy hasn't been tested against measurement."], "values": {"unscreened_plasma_energy_of_free_electrons_eV": 3.11, "least_unscreened_plasma_energy_over_polarisations_eV": 2.27, "polarisation_of_plasmon_and_onset": "along a", "lowest_plasmon_eV": 11.8, "interband_onset_eV": null, "reflectance_percent": {"450 nm": 59, "550 nm": 63, "633 nm": 68, "650 nm": 69}, "permittivity_at_633_nm": {"ε1": -11, "ε2": 12}, "interband_ε2": {"0.5 eV": 91, "0.75 eV": 57, "1 eV": 37, "1.25 eV": 26, "1.5 eV": 20, "2 eV": 11, "3 eV": 4.9, "5 eV": 6.3}, "plasmonic_quality_−ε1/ε2_at_633_nm": 0.92, "colour_CIELAB": {"L*": 84, "a*": 1, "b*": 5, "C*": 5}, "sunlight_absorbed_by_an_opaque_piece_percent": 33, "daylight_through_a_10_nm_film_percent": 37, "width_of_hyperbolic_range_eV": 0.0, "absorption_of_a_small_sphere_in_water_um2_per_um3": {"400 to 700 nm": 32, "700 to 1350 nm": 5.1}, "mean_interband_ε2_from_800_to_2500_nm": 42}, "structure": {"cell": {"a": 3.879, "b": 27.327, "c": 4.562}, "sites": [["Ca", "4c", 0, 0.2062, 0.25], ["La", "4c", 0, 0.9275, 0.25], ["Zn", "4c", 0, 0.3317, 0.25], ["Zn", "4c", 0, 0.5236, 0.25], ["Zn", "4c", 0, 0.6188, 0.25]], "relaxed_in": "r²SCAN", "starting_structure": "a calculated one from the Alexandria database"}, "ground_state": {"method": "r²SCAN", "program": "dft", "energy_above_hull_meV_per_atom": 26, "magnetic_order": "none"}, "notes_on_the_results": {"notes": ["The free electrons' plasma energy is 3.11 eV (3.9 along a, 2.3 along b and 3.0 along c). The plasmon is given for light polarised along a, where the crystal conducts best. With the transitions between bands, the lowest plasmon lies at 11.80 eV, where that polarisation's ε₁ rises through zero and ε₂, with the free electrons' part, is 0.46.", "Up to 8 eV, the mean ε₂ of the transitions between bands has a local peak of 7.0 at 4.6 eV. For light polarised along a, the ε₂ of the transitions between bands is already over 1 at 0.3 eV, the lowest energy that is looked at, so no onset is given. A clear window, in which it stays under 1 just above the plasmon, is looked for only where the plasmon lies under 5 eV.", "At 633 nm, depending on the polarisation, it reflects 67% along a, 74% along b and 64% along c, a contrast of 9 points by the unrounded values.", "Between 0.5 and 5 eV, a small sphere of it in water absorbs with its most prominent peak at 3.28 eV, where its cross-section for each volume is 78 μm² per μm³ and ε is −2.0 + 3.5i for the polarisation that absorbs most. The sphere's plasmon needs ε₁ near −3.5 and a small ε₂.", "From 3.52 eV to 4.97 eV, ε₁ is negative for one polarisation and positive for another. But to count as hyperbolic it has to be larger in size than ε₂ in both, and no such range is 0.05 eV wide. Within that stretch it comes nearest at 3.67 eV, where ε is −1.9 + 3.7i along a, 0.27 + 3.3i along b and 1.6 + 2.9i along c."]}, "run_times": {"this_property": ["r²SCAN single point with independent-particle optics (10 atoms, 384 k-points, 192-point k-mesh for the optics, 162 bands, k·p interpolation between the k-points): 2.7 min on 4 vCPUs (AMD EPYC)."]}}